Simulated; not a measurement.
{"formula": "SnS2", "space_group": "P-3m1", "property": "relaxed structure and ground state", "method": {"name": "BLYP", "program": "dft", "in_general": "The crystal is relaxed with density functional theory in a plane-wave PAW code, using BLYP, a GGA functional, with spin. DFT starts from a learned potential's guess (PET-MAD or PET-OMat) where that lies near the starting structure, and from the starting structure too where the guess goes far. A few collinear magnetic orders are tried wherever a moment survives, and the relaxation keeps the starting symmetry unless such an order lowers it. All this is at 0 K, for perfectly ordered crystals, without zero-point energy, spin–orbit coupling, a Hubbard U or long-range dispersion forces."}, "caution": "Some of these results are doubtful; see the notes after them.", "structure": {"cell": {"a": 3.795, "c": 10.719}, "sites": [["Sn", "1a", 0, 0, 0], ["S", "2d", "1/3", "2/3", 0.1384]], "relaxed_in": "BLYP", "starting_structure": "a measured one from the Crystallography Open Database", "before_relaxation": {"space_group": "P-3m1", "cell": {"a": 3.646, "c": 5.893}, "sites": [["Sn", "1a", 0, 0, 0], ["S", "2d", "1/3", "2/3", 0.2473]]}}, "values": {"volume_Å3_per_atom": 44.56, "density_g_per_cm3": 2.27, "formation_energy_eV_per_atom": -0.296, "band_gap_eV": 1.44, "least_direct_gap_eV": 1.62, "magnetic_order": "none"}, "measured": ["The calculation began from the structure of COD 7038079 (Dalton transactions, 2016, doi:10.1039/c5dt04532k)."], "notes_on_the_results": {"notes": ["Relaxed SnS₂: space group P-3m1, 3 atoms in the primitive cell, 44.56 Å³ per atom, 2.27 g/cm³", "Neighbours: Sn has 6 S at 2.65 Å [SnS₆ octahedron]. S has 3 Sn at 2.65 Å. The shortest Sn–Sn distance is 3.79 Å.", "The strongest bonds, judged by their lengths, form layers.", "DFT ends in this structure from a learned potential's guess, which lay near the starting structure.", "Formation energy: −0.296 eV per atom, from grey Sn (space group Fd-3m) and orthorhombic S₈ (space group Fddd).", "Magnetism: no moments survive from a start with parallel spins.", "Band gap (BLYP): 1.44 eV, indirect, from a point near k = (0.15, 0, 0.08) to L. The least direct gap is 1.62 eV, at L. Here k is in the reciprocal axes of the conventional cell."], "on_the_method": {"caveats": ["Its layers, chains or molecules are all but unbound in this functional, so its volume probably depends on where the relaxation stopped."]}}, "run_times": {"this_calculation": ["The learned potential PET-MAD, first guess at the structure, which DFT may not use (3 atoms): 9 s on 4 vCPUs (Intel Xeon).", "BLYP single point (3 atoms, 144 k-points, spin-polarised): 2 s on 4 vCPUs (Intel Xeon).", "BLYP relaxation, unconverged (3 atoms, 144 k-points, 30 steps): 21 s on 4 vCPUs (Intel Xeon).", "BLYP relaxation, 2 runs (3 atoms): 2 s (72 k-points, 2 steps) and 22 s (400 k-points, 13 steps) on 4 vCPUs (Intel Xeon).", "BLYP single point with band energies, 3 runs (3 atoms, 72 k-points): from 1 s (bands at 15 k-points) to 2 s (bands at 38 k-points) on 4 vCPUs (Intel Xeon), summing to 5 s.", "Together these used 4.1 vCPU-minutes."]}}